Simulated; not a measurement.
{"formula": "WBr3Cl", "space_group": "P-1", "property": "refractive index and optical absorption", "method": {"name": "r²SCAN+U+rVV10 by independent particles, moved to HSE06's gap, without excitons, local fields, phonons or spin–orbit coupling", "program": "dft", "known_error": "We have no test on magnets, and in our tests on 54 other crystals with direct gaps over 1.2 eV, it missed the refractive index measured below the gap by 3% on average."}, "notes": ["In a magnet one shift for all transitions is crude, and those within an ion's own shell, which colour many such crystals, are missing. Local fields would lower the index and the absorption most for light polarised perpendicular to its chains. If p, d or f levels of W form a band edge, spin–orbit coupling mixes them, which can brighten a weak or forbidden transition, though not one that parity forbids, and can shrink the spread between polarisations.", "Spin–orbit coupling, which is left out, may change the gap and this spectrum.", "The onsets share the error of HSE06's gap. In our one test on a magnet of a 4d or 5d metal HSE06's gap was about 2 eV wider than the measured one, and in 44 magnetic insulators of 3d metals it missed by 0.7 eV on average.", "The remaining notes are on the crystal's structure and ground state.", "The magnetic orders were compared without spin–orbit coupling, which is strong on W, and can change which is lowest.", "r²SCAN+U+rVV10 can choose the wrong magnetic order, or give one to a crystal that really has none.", "With a U, an order of the d orbitals can distort a crystal far more than it really does."], "caution": "The crystal's structure or ground state is in some doubt; see the notes after the results.", "values": {"refractive_index_at_long_wavelengths": 2.34, "electronic_permittivity": 5.47, "refractive_index_at_589_nm": 2.56, "refractive_index_at_589_nm_by_polarisation": {"at 36° from b": 2.18, "at 20° from a": 2.56, "at 24° from c": 2.94}, "birefringence_at_long_wavelengths": 0.562, "birefringence_at_589_nm": 0.766, "abbe_number": null, "onset_of_direct_absorption_at_1_per_μm_eV": 1.24, "onset_above_band_gap_eV": 0.28, "onset_of_direct_absorption_at_10_per_μm_eV": 1.92, "direct_absorption_at_589_nm_per_μm": 14, "efficiency_of_an_ideal_solar_cell_0.5_μm_thick_by_direct_absorption_percent": 22.7}, "structure": {"cell": {"a": 7, "b": 7.121, "c": 7.302, "alpha": 103.99, "beta": 106.43, "gamma": 116.48}, "sites": [["W", "2i", 0.2493, 0.249, 0.0001], ["Br", "2i", 0.0347, 0.775, 0.3112], ["Br", "2i", 0.4619, 0.7233, 0.6895], ["Br", "2i", 0.4668, 0.7008, 0.1728], ["Cl", "2i", 0.0275, 0.8171, 0.8437]], "relaxed_in": "r²SCAN+U+rVV10 (U = 3 eV on W)", "starting_structure": "a calculated one, made by putting other elements into a structure from the Materials Project or the Crystallography Open Database and relaxing it with the learned potential PET-OMat"}, "ground_state": {"method": "r²SCAN+U+rVV10", "program": "dft", "energy_above_hull_meV_per_atom": 35, "magnetic_order": "antiferromagnetic"}, "notes_on_the_results": {"notes": ["Every transition is moved up by 0.16 eV, which makes the least direct gap 1.02 eV, as in HSE06. The band gap in HSE06 is 0.96 eV, and without phonons nothing is absorbed between the two.", "The transition across r²SCAN+U+rVV10's least direct gap is weak: its Kane energy 2|p|²/m is 0.02 eV, as a mean over polarisations. No transition at that point up to 3.0 eV higher has a mean Kane energy of 1 eV.", "Some polarisation reaches 1 per μm at 1.02 eV, and each has done so by 1.50 eV. But they don't all reach it at once until 2.08 eV.", "Up to 8 eV, the mean ε₂, smoothed by 0.1 eV, has peaks of 3.2 at 2.1 eV, 2.3 at 3.4 eV, 4.0 at 4.4 eV and 4.1 at 6.7 eV.", "Light of 589 nm lies above the direct gap, so the index there is the real part of a complex one, which we haven't tested and which can change fast with the wavelength. The mean index doesn't rise from 656 nm to 486, where it is 2.79 and 2.19, so it has no Abbe number.", "Sunlight (AM1.5G) offers 50.6 mA/cm² above the band gap of 0.96 eV, of which a film 500 nm thick on a mirror, with no reflection at its front, absorbs 37.3 by direct transitions. With only the radiative loss of a perfect absorber with that gap, a film's efficiency would be 22.7%.", "The remaining notes are on the crystal's structure and ground state.", "The crystal's relaxation began in space group C2/m with 10 atoms in the primitive cell, and didn't keep that symmetry.", "A U works against bonds between atoms of Mo or W, and favours moments in their place. In this crystal, atoms of Mo or W have moments, and their polyhedra share edges or faces. Not all such neighbours really bond. But if these do, their moments, their couplings and the gap may be false, and a form with shorter bonds may be more stable.", "The gap in r²SCAN+U+rVV10 may be too narrow, but a U on Mo or W can also open a gap in a crystal that is really a metal."]}, "run_times": {"this_property": ["HSE06 single point with band energies, 2 runs (20 atoms, 18 k-points, bands at 9 k-points, spin-polarised): 67 to 74 s each on 32 vCPUs (Intel Xeon).", "PBEsol+U single point, 2 runs (20 atoms, 6 k-points, spin-polarised): 10 to 13 s each on 4 vCPUs (Intel Xeon).", "PBEsol+U search for the lowest filling of the orbitals (20 atoms, 6 k-points, spin-polarised, light settings): 93 s on 4 vCPUs (Intel Xeon).", "r²SCAN+U+rVV10 single point with independent-particle optics (20 atoms, 80 k-points, 204 bands, k·p interpolation between the k-points, spin-polarised): 3.1 min on 16 vCPUs (Intel Xeon).", "r²SCAN+U+rVV10 single point with independent-particle optics (20 atoms, 80 k-points, 1 k-point for the optics, 51 empty bands, spin-polarised): 1.8 min on 16 vCPUs (Intel Xeon).", "Together these used 2.7 vCPU-hours."]}}